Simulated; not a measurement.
{"formula": "Sr2SiSe2S2", "space_group": "P2_1/m", "property": "lattice thermal conductivity", "of": {"temperature_K": 600}, "method": {"name": "the phonons' Boltzmann equation with three-phonon, four-phonon and isotope scattering, and wave-like tunnelling between branches, on forces from r²SCAN+rVV10", "program": "The DFT code, phono3py 4.13 and FourPhonon 1.3, with our own scripts for the force constants", "known_error": "In our tests near 300 K, some in PBEsol, crystals that were too anharmonic for this method or had imaginary modes came out at 0.3 to 4 times the measured value."}, "notes": ["Se and S are ordered here on sites with like surroundings, over which a real sample may mix them at random. The conductivity is the ordered model's. Scattering by disorder is left out, so the disordered alloy's may be several times lower, above all where it mixes unlike masses.", "An element's sites are numbered in the order in which the structure lists them.", "Wavevectors q are in the reciprocal axes of the conventional cell.", "The remaining notes are on the crystal's structure and ground state.", "The gap in r²SCAN+rVV10 is typically 20 to 30% too narrow, by our tests."], "caution": "Some of these results are doubtful; see the notes after them.", "values": {"conductivity_W_per_m_K": null}, "structure": {"cell": {"a": 6.773, "b": 6.647, "c": 8.355, "beta": 108.03}, "sites": [["Sr", "2e", 0.219, 0.25, 0.0514], ["Sr", "2e", 0.2517, 0.25, 0.5631], ["Si", "2e", 0.7838, 0.25, 0.2013], ["Se", "2e", 0.591, 0.25, 0.3802], ["Se", "2e", 0.6127, 0.25, 0.9221], ["S", "4f", 0.0112, 0.5011, 0.7425]], "relaxed_in": "r²SCAN+rVV10", "starting_structure": "a guess, made by putting other elements into another crystal's structure, and relaxing or resizing it with learned potentials"}, "ground_state": {"method": "r²SCAN+rVV10", "program": "dft", "energy_above_hull_meV_per_atom": 0, "magnetic_order": "none"}, "notes_on_the_results": {"notes": ["The conductivity isn't settled, since at 600 K the calculated widths of its phonons are on average 11.0% of their frequencies, and we trust this perturbation theory only up to 8%. Without four-phonon scattering, whose calculated rates are unsure once they are so high, the mean width would be 5.4%. The fitted force constants give no imaginary phonon.", "The solution itself came to 0.49 W/(m K), as a mean over directions. That and the figures below may be far off, and count as no values. In our tests, crystals that were too anharmonic mostly came out at 0.4 to 0.9 times their measured conductivities, but CuI at 4 times. The force constants were fitted to the forces in 100 randomly displaced supercells, with Born charges found by perturbation theory with r²SCAN.", "By direction, the solution came to 0.44 W/(m K) along a, 0.55 along b and 0.50 along c, and its principal values are 0.43, 0.50 and 0.55. The lowest lies 4° from the normal to b and c.", "The heat capacity is 1.58 MJ/(m³ K). In displacements as large as classical thermal motion's, the cubic forces are 25% of the harmonic ones. The strongest bonds set that figure, which says little of a loosely held atom. Over all the modes, most of which carry little heat, the phonons' widths are on average 11.0% of their frequencies, and would be 5.4% without four-phonon scattering. Four-phonon collisions make 30% of the scattering of those that carry the heat.", "Half of the heat is carried by phonons below 35 cm⁻¹, and nine tenths below 183, in a spectrum that reaches 544 and whose widest gap runs from 332 to 433. Half is carried by free paths of over 4.0 nm, in modes that hold 0.78% of the heat capacity. Half is carried by phonons that are faster than 2.1 km/s, and half by those that live longer than 1.6 ps. These medians follow whichever modes still carry the heat, so more scattering can raise them.", "By frequency, in steps of 50 cm⁻¹ from zero, the shares of the heat are 63, 12, 8, 10, 2, 0 and 1%, with 5% above 350. By branch, counted from the lowest at each wavevector, the first 6 carry 31, 26, 6, 2, 1 and 1%, and the other 36 together 33%.", "These are the 8 modes with the largest shares of the heat on this mesh of 567 wavevectors, each with its number of equivalent wavevectors, its frequency, speed and lifetime, and their joint share: branch 1 at q = (1/9, 0, −1/7), ×2, 13 cm⁻¹, 2.4 km/s, 32 ps, 4.5%; branch 2 at q = (0, 0, 1/7), ×2, 16 cm⁻¹, 3.6 km/s, 11 ps, 3.5%; branch 2 at q = (0, 1/9, 0), ×2, 13 cm⁻¹, 2.4 km/s, 16 ps, 2.2%; branch 1 at q = (0, 1/9, 1/7), ×4, 19 cm⁻¹, 2.7 km/s, 7.0 ps, 2.2%; branch 1 at q = (1/9, 0, 1/7), ×2, 18 cm⁻¹, 2.2 km/s, 24 ps, 2.1%; branch 1 at q = (1/9, 1/9, 1/7), ×4, 21 cm⁻¹, 2.1 km/s, 12 ps, 1.9%; branch 1 at q = (0, 0, 1/7), ×2, 14 cm⁻¹, 2.3 km/s, 13 ps, 1.8%; branch 2 at q = (1/9, 1/9, 0), ×4, 22 cm⁻¹, 2.8 km/s, 5.4 ps, 1.7%. The modes nearest Γ also stand for the longer waves that the mesh misses, so their shares, and those of the lowest frequencies, depend on the mesh. The four-phonon rates are sampled at random, so the lifetime and share of a mode that is scattered mostly that way can be far off.", "It would be 57% higher without four-phonon scattering, 1% higher with one isotope of each element, and the same by relaxation times. Tunnelling between modes gives 38% of it, or 0.19 W/(m K), which is left out of the shares of the heat above. Our own correction for the longest sound waves, which phono3py's mesh samples poorly, gives 8% of the conductivity. In grains of 100 nm, whose walls scatter every phonon, it is 0.46 W/(m K), or 94% as much. That includes 0.19 W/(m K) of tunnelling, which was calculated again with the walls' scattering added to the modes' widths. Of the heat in those grains, tunnelling aside, half is carried below 40 cm⁻¹ and nine tenths below 190, and the lowest three branches carry 59%. With tunnelling, the conductivity within such a grain is 0.41 W/(m K) along a, 0.52 along b and 0.45 along c. Tunnelling isn't calculated again for the mean values without four-phonon scattering and with one isotope of each element, but is held at 0.19 W/(m K).", "By the fitted force constants, the lowest optical mode at Γ is 38 cm⁻¹, moving the atoms mostly along b, with 52% of its kinetic energy on Se (36% on Se2 and 17% on Se1) and 38% on Sr (26% on Sr2 and 12% on Sr1); and the lowest mode of the waves that double the cell, at q = (1/2, 0, 0), is 32 cm⁻¹, moving the atoms mostly along b, with 80% of its kinetic energy on Sr (40% on Sr1 and 39% on Sr2) and 18% on S. Under 40 cm⁻¹ the fit can be off by tens of cm⁻¹, and can hide a weak instability. A mode can be low because its atoms are heavy, so these shares needn't show which atom is held most loosely.", "At 600 K its phonons are strongly damped. Heat then also shifts their frequencies, which is left out, and can change the value by a third or more.", "A separate calculation of its harmonic spectrum, by frozen waves, found no imaginary mode at its own wavevectors."]}, "run_times": {"this_property": ["Drawing of randomly displaced supercells: 2 s on 4 vCPUs (Intel Xeon).", "r²SCAN+rVV10 single point, 104 runs: from 7 s (56 atoms, 4 k-points) to 31 s (70 atoms, 12 k-points) on 16 vCPUs (AMD EPYC), summing to 27 min.", "r²SCAN DFPT permittivity and Born charges with their ground state (14 atoms, 24 k-points, further k-points of its own for the field's response): 23 s on 16 vCPUs (AMD EPYC).", "phono3py and FourPhonon, phonon Boltzmann transport with three-phonon scattering and randomly sampled four-phonon processes, after a fit of force constants to given forces (14 atoms, 567 three-phonon q-points): 5.1 min on 16 vCPUs (Intel Xeon).", "Together these used 8.5 vCPU-hours."]}}